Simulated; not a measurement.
{"formula": "ZrI3", "space_group": "Pmmn", "property": "relaxed structure and ground state", "method": {"name": "optB86b-vdW", "program": "VASP 6.6.1", "in_general": "The crystal is relaxed with density functional theory in VASP, a plane-wave PAW code, using optB86b-vdW, a nonlocal van der Waals functional, with spin. DFT starts from a learned potential's guess (PET-MAD or PET-OMat) where that lies near the starting structure, and from the starting structure too where the guess goes far. A few collinear magnetic orders are tried wherever a moment survives, and the relaxation keeps the starting symmetry unless such an order lowers it. All this is at 0 K, for perfectly ordered crystals, without zero-point energy, spin–orbit coupling or a Hubbard U. VASP gives the energies, forces and stresses, and our own optimiser moves the atoms and the cell, with the stress corrected for the finite cutoff.", "caveats": ["An early structure has it in P6₃/mcm. This is the later one, in Pmmn, with Zr in pairs."]}, "values": {"volume_Å3_per_atom": 37.15, "density_g_per_cm3": 5.27, "formation_energy_eV_per_atom": -0.965, "band_gap_eV": 0.0, "magnetic_order": "none"}, "structure": {"origin_choice": 2, "cell": {"a": 6.488, "b": 12.594, "c": 7.275}, "sites": [["Zr", "4f", 0, 0.25, 0.2486], ["I", "2a", 0.25, 0.25, 0.9165], ["I", "2b", 0.25, 0.75, 0.4193], ["I", "4e", 0.25, 0.0838, 0.4149], ["I", "4e", 0.25, 0.5836, 0.9167]], "relaxed_in": "optB86b-vdW", "starting_structure": "a calculated one from the Materials Project", "before_relaxation": {"space_group": "Pmmn", "origin_choice": 2, "cell": {"a": 6.68, "b": 13.194, "c": 7.6}, "sites": [["Zr", "4f", 0.0178, 0.25, 0.2469], ["I", "2a", 0.25, 0.25, 0.9266], ["I", "2b", 0.25, 0.75, 0.4424], ["I", "4e", 0.25, 0.0904, 0.4076], ["I", "4e", 0.25, 0.595, 0.9081]]}}, "notes_on_the_results": {"notes": ["Relaxed ZrI₃: space group Pmmn, which is within 0.1 Å of space group P6_3/mcm, 16 atoms in the primitive cell, 37.15 Å³ per atom, 5.27 g/cm³", "Neighbours: Zr has 6 I at 2.91 Å and 2 Zr at 3.24 Å [ZrI₆ octahedron]. I1 has 2 Zr at 2.91 Å (68° apart). I2 has 2 Zr at 2.91 Å (68° apart). I3 has 2 Zr at 2.91 Å (68° apart). I4 has 2 Zr at 2.91 Å (68° apart).", "The strongest bonds, judged by their lengths, form chains, and the shortest contact between those is I–I at 4.05 Å.", "Formation energy: −0.965 eV per atom, from hcp Zr (space group P6_3/mmc) and solid I₂ (space group Cmce).", "Magnetism: no moments. No lower state came from starting with parallel or opposed spins.", "Band gap (optB86b-vdW): none, so it is a metal. The density of states at the Fermi level, averaged over about 0.1 eV, is 0.45 per eV per atom."]}, "run_times": {"this_calculation": ["The learned potential PET-MAD, first guess at the structure, which DFT may not use (16 atoms): 13 s on 4 vCPUs (AMD EPYC).", "VASP, optB86b-vdW single point, 9 runs (light settings): from 57 s (16 atoms, 32 k-points) to 8.5 min (32 atoms, 16 k-points, spin-polarised) on 32 vCPUs, summing to 23 min.", "The learned potential PET-OMat, finite-difference Hessian to precondition DFT's relaxation, 3 runs (16 atoms): 10 to 12 s each on 4 vCPUs (Intel Xeon), summing to 33 s.", "VASP, optB86b-vdW relaxation, 3 runs (16 atoms): from 5.4 min (36 k-points, 5 steps) to 12 min (18 k-points, 10 steps) on 32 vCPUs, summing to 24 min.", "VASP, optB86b-vdW single point with band energies (16 atoms, 72 k-points, bands at 72 k-points): 4.9 min on 32 vCPUs (AMD EPYC).", "Together these used 27 vCPU-hours."]}}